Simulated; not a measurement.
{"material": "KTaO₃/LaGaO₃ on KTaO₃(001)", "family": "junctions of perovskite oxides", "design": {"substrate": "KTaO3", "face": "001", "first": "KTaO3", "second": "LaGaO3"}, "junction": "KTaO₃/LaGaO₃ on KTaO₃(001)", "structure": "perovskite", "substrate": "KTaO₃", "face": "(001)", "method": {"program": "dft", "version": "0.2.0 for most permittivities and relaxations of superlattices", "settings": "PAW at 520 eV. Each layer is relaxed in r²SCAN as a strained bulk crystal. Its band edges are those of a dielectric-dependent hybrid, which is PBE0 with its share of exact exchange set once to the inverse of the layer's electronic permittivity in r²SCAN. r²SCAN adds the shifts from a finer k-mesh and from spin–orbit coupling. The potentials at the atoms of an r²SCAN superlattice line up the two layers, whose middles are held while the interfaces relax, and the barriers are the mean of its two interfaces'."}, "check_against_measurements": {"summary": "The barrier for holes was compared with five measured junctions (Schafranek et al., 2011; Treske et al., 2015; Baniecki et al., 2017; Kim et al., 2019; Hoffmann et al., 2026), which are too few for a verdict. Two of the five are photoemission values that their authors think 0.3 and 0.4 eV too small, and two more junctions were left out since laboratories disagree. Its mean error was 0.58 eV in a value, more than the measured values' mean size of 0.34 eV, and 0.43 eV in a change between two junctions, which beats predicting no change (0.73 eV) only through one of the five. Two barriers calculated as 1.1 eV were measured as 0.16 and 0.30 eV, and one calculated as −0.54 eV as 0.15 eV. HSE06, which hadn't been chosen beforehand, did better on the same five, with 0.37 eV in a value and 0.16 eV in a change. The barrier for electrons did worse than predicting no change, with a mean error of 1.2 eV on six junctions, whose values were derived from valence offsets and gaps, or from tunnelling fits that their authors call underestimates (Kim et al., 2017 and 2019; Cho et al., 2021). Alloys and the gaps are unchecked.", "properties": {"barrier for holes": {"bar": "missed, with too few cases, an error in a change of 0.43 eV, against a bar of 0.35 and 0.73 for predicting no change, and an error in a value of 0.58 eV, against a bar of 0.17", "least_change_taken_as_resolved": "0.75 eV"}}, "failed": {"barrier for electrons": "an error in a change of 0.83 eV, against a bar of 0.13 and 0.27 for predicting no change"}}, "warnings": "An alloy is one small ordered cell, the interfaces are undoped, and the atoms don't vibrate. Whether a layer could be grown, or would relax its strain, separate or take another structure, is untested. Each bulk layer keeps a centre of inversion, so a ferroelectric is calculated unpolarised. The superlattice's free planes can polarise. In five junctions with a titanate, barring their moves in the plane changed the r²SCAN line-up by up to 0.05 eV. Relaxed in the DFT code's r²SCAN, eleven alloys' lattice constants lay from 0.1% below to 0.8% above the interpolated ones, so an alloy's strains can be out by that much. Two B cations in equal amounts are in rock-salt order, whose gap may be far from a random alloy's. The layers share an AO plane at one interface and a BO₂ plane at the other, and the barriers are the mean of the two. Those planes leave no charge even where the cations' valences differ, so any electron gas is left out.", "definitions": "The barrier for electrons is the second layer's conduction edge less the first's, and that for holes is the first's valence edge less the second's. Of the four methods, the last is the result, and the only one that the check against measurements speaks of. The substrate only sets the lattice in the plane. Strain is positive under tension, against a lattice that in an alloy is interpolated linearly between calculated ones.", "barriers_from_the_first_layer_into_the_second_eV": {"r²SCAN": {"electrons": 1.612, "holes": -0.174}, "HSE06": {"electrons": 1.624, "holes": -0.118}, "dielectric-dependent hybrid": {"electrons": 1.597, "holes": -0.057}, "that hybrid with spin–orbit coupling": {"electrons": 1.746, "holes": -0.059}}, "calculated_alignment": "between straddling and staggered, as one barrier is under 0.1 eV", "layers": [{"material": "KTaO₃", "is_an_ordered_model_of_an_alloy": false, "strains_along_the_cell_vectors_in_the_plane_percent": [0.0, 0.0], "principal_strains_in_the_plane_percent": [0.0, 0.0], "strain_along_the_growth_percent": -0.0, "mean_bonds_A": {"Ta–O": 1.995}, "mean_B_O_B_angles_degrees": {"in the plane": 180.0, "across the plane": 180.0}, "electronic_permittivity_r2scan": 4.91, "share_of_exact_exchange": 0.204, "orbitals_of_the_edges_r2scan": {"valence": {"O 2p": 1.0}, "conduction": {"Ta 5d": 1.0}}, "gap_eV": {"r²SCAN": 2.626, "HSE06": 3.579, "dielectric-dependent hybrid": 3.922, "that hybrid with spin–orbit coupling": 3.775}, "structure_before_relaxing_A": {"symbols": ["O", "O", "O", "O", "O", "O", "O", "O", "O", "O", "O", "O", "Ta", "Ta", "Ta", "Ta", "K", "K", "K", "K"], "cell": [[5.643, 0.0, 0.0], [0.0, 5.643, 0.0], [0.0, 0.0, 7.98]], "positions": [[1.269675, 1.551825, -0.19951], [4.091175, 1.269675, 0.19951], [1.551825, 4.373325, -0.19951], [4.373325, 4.091175, 0.19951], [0.282136, 0.0, 1.995], [2.539364, 2.8215, 1.995], [1.269675, 1.551825, 4.18951], [4.091175, 1.269675, 3.79049], [1.551825, 4.373325, 4.18951], [4.373325, 4.091175, 3.79049], [-0.282136, 0.0, 5.985], [3.103636, 2.8215, 5.985], [0.0, 0.0, 0.0], [2.8215, 2.8215, 0.0], [0.0, 0.0, 3.99], [2.8215, 2.8215, 3.99], [2.8215, 0.0, 1.995], [0.0, 2.8215, 1.995], [2.8215, 0.0, 5.985], [0.0, 2.8215, 5.985]]}, "structure_after_relaxing_A": {"symbols": ["O", "O", "O", "O", "O", "O", "O", "O", "O", "O", "O", "O", "Ta", "Ta", "Ta", "Ta", "K", "K", "K", "K"], "cell": [[5.643, 0.0, 0.0], [0.0, 5.643, 0.0], [0.0, 0.0, 7.979833]], "positions": [[1.410542, 1.410984, 7.979311], [4.232042, 1.410516, 0.000522], [1.410958, 4.232484, 7.979311], [4.232458, 4.232016, 0.000522], [0.000791, -5.2e-05, 1.994958], [2.820709, 2.821448, 1.994958], [1.410542, 1.410984, 3.990439], [4.232042, 1.410516, 3.989395], [1.410958, 4.232484, 3.990439], [4.232458, 4.232016, 3.989395], [5.642209, 5.2e-05, 5.984875], [2.822291, 2.821552, 5.984875], [0.0, -0.0, 0.0], [2.8215, 2.8215, 0.0], [0.0, -0.0, 3.989917], [2.8215, 2.8215, 3.989917], [2.821659, -0.000217, 1.994958], [-0.000159, 2.821283, 1.994958], [2.821341, 0.000217, 5.984875], [0.000159, 2.821717, 5.984875]]}}, {"material": "LaGaO₃", "is_an_ordered_model_of_an_alloy": false, "strains_along_the_cell_vectors_in_the_plane_percent": [2.43, 2.43], "principal_strains_in_the_plane_percent": [2.43, 2.43], "strain_along_the_growth_percent": -2.09, "mean_bonds_A": {"Ga–O": 2.003}, "mean_B_O_B_angles_degrees": {"in the plane": 159.7, "across the plane": 154.8}, "electronic_permittivity_r2scan": 4.65, "share_of_exact_exchange": 0.215, "orbitals_of_the_edges_r2scan": {"valence": {"O 2p": 0.937, "La 5p": 0.015, "La 5d": 0.034, "La 4f": 0.009}, "conduction": {"O 2s": 0.249, "O 2p": 0.103, "Ga 4s": 0.511, "La 5s": 0.013, "La 6s": 0.079, "La 5d": 0.039, "La 4f": 0.006}}, "gap_eV": {"r²SCAN": 4.064, "HSE06": 5.085, "dielectric-dependent hybrid": 5.462, "that hybrid with spin–orbit coupling": 5.462}, "structure_before_relaxing_A": {"symbols": ["O", "O", "O", "O", "O", "O", "O", "O", "O", "O", "O", "O", "Ga", "Ga", "Ga", "Ga", "La", "La", "La", "La"], "cell": [[5.643, 0.0, 0.0], [0.0, 5.643, 0.0], [0.0, 0.0, 7.678477]], "positions": [[1.269675, 1.551825, -0.191984], [4.091175, 1.269675, 0.191984], [1.551825, 4.373325, -0.191984], [4.373325, 4.091175, 0.191984], [0.282117, 0.0, 1.919619], [2.539383, 2.8215, 1.919619], [1.269675, 1.551825, 4.031223], [4.091175, 1.269675, 3.647254], [1.551825, 4.373325, 4.031223], [4.373325, 4.091175, 3.647254], [-0.282117, 0.0, 5.758858], [3.103617, 2.8215, 5.758858], [0.0, 0.0, 0.0], [2.8215, 2.8215, 0.0], [0.0, 0.0, 3.839239], [2.8215, 2.8215, 3.839239], [2.8215, 0.0, 1.919619], [0.0, 2.8215, 1.919619], [2.8215, 0.0, 5.758858], [0.0, 2.8215, 5.758858]]}, "structure_after_relaxing_A": {"symbols": ["O", "O", "O", "O", "O", "O", "O", "O", "O", "O", "O", "O", "Ga", "Ga", "Ga", "Ga", "La", "La", "La", "La"], "cell": [[5.643, 0.0, 0.0], [0.0, 5.643, 0.0], [0.0, 0.0, 7.627443]], "positions": [[1.272395, 1.555254, 7.330544], [4.093895, 1.266246, 0.296899], [1.549105, 4.376754, 7.330544], [4.370605, 4.087746, 0.296899], [0.419574, 0.077265, 1.906861], [2.401926, 2.898765, 1.906861], [1.272395, 1.555254, 4.11062], [4.093895, 1.266246, 3.516823], [1.549105, 4.376754, 4.11062], [4.370605, 4.087746, 3.516823], [5.223426, -0.077265, 5.720582], [3.241074, 2.744235, 5.720582], [0.0, -0.0, 0.0], [2.8215, 2.8215, 0.0], [0.0, -0.0, 3.813721], [2.8215, 2.8215, 3.813721], [2.85151, -0.150798, 1.906861], [-0.03001, 2.670702, 1.906861], [2.79149, 0.150798, 5.720582], [0.03001, 2.972298, 5.720582]]}}], "superlattice": {"thicknesses_A": {"KTaO₃": 21.9, "LaGaO₃": 24.8}, "atoms_held": [1, 3, 6, 8, 11, 14, 17, 20, 23, 26, 29, 31, 34, 36, 39, 42, 45, 48, 51, 53, 56, 59, 63, 66, 70, 73, 76, 79, 82, 85, 89, 92, 95, 98, 102, 105, 108, 111, 115, 118], "structure_before_relaxing_A": {"symbols": ["O", "O", "O", "O", "O", "O", "O", "O", "O", "O", "O", "O", "O", "O", "O", "O", "O", "O", "O", "O", "O", "O", "O", "O", "O", "O", "O", "O", "O", "O", "O", "O", "O", "Ta", "Ta", "Ta", "Ta", "Ta", "Ta", "Ta", "Ta", "Ta", "Ta", "Ta", "K", "K", "K", "K", "K", "K", "K", "K", "K", "K", "K", "O", "O", "O", "O", "O", "O", "O", "O", "O", "O", "O", "O", "O", "O", "O", "O", "O", "O", "O", "O", "O", "O", "O", "O", "O", "O", "O", "O", "O", "O", "O", "O", "O", "O", "O", "O", "O", "O", "O", "Ga", "Ga", "Ga", "Ga", "Ga", "Ga", "Ga", "Ga", "Ga", "Ga", "Ga", "Ga", "Ga", "La", "La", "La", "La", "La", "La", "La", "La", "La", "La", "La", "La", "La"], "cell": [[5.643, 0.0, 0.0], [0.0, 5.643, 0.0], [0.0, 0.0, 46.733731]], "positions": [[1.410542, 1.410984, 46.733208], [1.410542, 1.410984, 7.979311], [1.410542, 1.410984, 15.959144], [4.232042, 1.410516, 7.980355], [4.232042, 1.410516, 15.960188], [1.410958, 4.232484, 46.733208], [1.410958, 4.232484, 7.979311], [1.410958, 4.232484, 15.959144], [4.232458, 4.232016, 7.980355], [4.232458, 4.232016, 15.960188], [0.000791, 5.642948, 1.994958], [0.000791, 5.642948, 9.974791], [0.000791, 5.642948, 17.954624], [2.820709, 2.821448, 1.994958], [2.820709, 2.821448, 9.974791], [2.820709, 2.821448, 17.954624], [1.410542, 1.410984, 3.990439], [1.410542, 1.410984, 11.970272], [1.410542, 1.410984, 19.950105], [4.232042, 1.410516, 3.989395], [4.232042, 1.410516, 11.969228], [4.232042, 1.410516, 19.949061], [1.410958, 4.232484, 3.990439], [1.410958, 4.232484, 11.970272], [1.410958, 4.232484, 19.950105], [4.232458, 4.232016, 3.989395], [4.232458, 4.232016, 11.969228], [4.232458, 4.232016, 19.949061], [5.642209, 5.2e-05, 5.984875], [5.642209, 5.2e-05, 13.964708], [2.822291, 2.821552, 5.984875], [2.822291, 2.821552, 13.964708], [2.822291, 2.821552, 21.944541], [-0.0, -0.0, -0.0], [-0.0, -0.0, 7.979833], [-0.0, -0.0, 15.959666], [2.8215, 2.8215, 7.979833], [2.8215, 2.8215, 15.959666], [-0.0, -0.0, 3.989917], [-0.0, -0.0, 11.96975], [-0.0, -0.0, 19.949583], [2.8215, 2.8215, 3.989917], [2.8215, 2.8215, 11.96975], [2.8215, 2.8215, 19.949583], [2.821659, 5.642783, 1.994958], [2.821659, 5.642783, 9.974791], [2.821659, 5.642783, 17.954624], [5.642841, 2.821283, 1.994958], [5.642841, 2.821283, 9.974791], [5.642841, 2.821283, 17.954624], [2.821341, 0.000217, 5.984875], [2.821341, 0.000217, 13.964708], [0.000159, 2.821717, 5.984875], [0.000159, 2.821717, 13.964708], [0.000159, 2.821717, 21.944541], [1.272395, 1.555254, 23.554503], [1.272395, 1.555254, 31.181946], [1.272395, 1.555254, 38.809389], [4.093895, 1.266246, 24.148301], [4.093895, 1.266246, 31.775744], [4.093895, 1.266246, 39.403187], [4.093895, 1.266246, 0.296899], [1.549105, 4.376754, 23.554503], [1.549105, 4.376754, 31.181946], [1.549105, 4.376754, 38.809389], [4.370605, 4.087746, 24.148301], [4.370605, 4.087746, 31.775744], [4.370605, 4.087746, 39.403187], [4.370605, 4.087746, 0.296899], [0.419574, 0.077265, 25.758263], [0.419574, 0.077265, 33.385706], [0.419574, 0.077265, 41.013149], [2.401926, 2.898765, 25.758263], [2.401926, 2.898765, 33.385706], [2.401926, 2.898765, 41.013149], [1.272395, 1.555254, 27.962022], [1.272395, 1.555254, 35.589465], [1.272395, 1.555254, 43.216908], [4.093895, 1.266246, 27.368225], [4.093895, 1.266246, 34.995668], [4.093895, 1.266246, 42.623111], [1.549105, 4.376754, 27.962022], [1.549105, 4.376754, 35.589465], [1.549105, 4.376754, 43.216908], [4.370605, 4.087746, 27.368225], [4.370605, 4.087746, 34.995668], [4.370605, 4.087746, 42.623111], [5.223426, 5.565735, 21.944541], [5.223426, 5.565735, 29.571984], [5.223426, 5.565735, 37.199427], [5.223426, 5.565735, 44.82687], [3.241074, 2.744235, 29.571984], [3.241074, 2.744235, 37.199427], [3.241074, 2.744235, 44.82687], [-0.0, -0.0, 23.851402], [-0.0, -0.0, 31.478845], [-0.0, -0.0, 39.106288], [2.8215, 2.8215, 23.851402], [2.8215, 2.8215, 31.478845], [2.8215, 2.8215, 39.106288], [2.8215, 2.8215, 0.0], [-0.0, -0.0, 27.665123], [-0.0, -0.0, 35.292566], [-0.0, -0.0, 42.920009], [2.8215, 2.8215, 27.665123], [2.8215, 2.8215, 35.292566], [2.8215, 2.8215, 42.920009], [2.85151, 5.492202, 25.758263], [2.85151, 5.492202, 33.385706], [2.85151, 5.492202, 41.013149], [5.61299, 2.670702, 25.758263], [5.61299, 2.670702, 33.385706], [5.61299, 2.670702, 41.013149], [2.79149, 0.150798, 21.944541], [2.79149, 0.150798, 29.571984], [2.79149, 0.150798, 37.199427], [2.79149, 0.150798, 44.82687], [0.03001, 2.972298, 29.571984], [0.03001, 2.972298, 37.199427], [0.03001, 2.972298, 44.82687]]}, "structure_after_relaxing_A": {"symbols": ["O", "O", "O", "O", "O", "O", "O", "O", "O", "O", "O", "O", "O", "O", "O", "O", "O", "O", "O", "O", "O", "O", "O", "O", "O", "O", "O", "O", "O", "O", "O", "O", "O", "Ta", "Ta", "Ta", "Ta", "Ta", "Ta", "Ta", "Ta", "Ta", "Ta", "Ta", "K", "K", "K", "K", "K", "K", "K", "K", "K", "K", "K", "O", "O", "O", "O", "O", "O", "O", "O", "O", "O", "O", "O", "O", "O", "O", "O", "O", "O", "O", "O", "O", "O", "O", "O", "O", "O", "O", "O", "O", "O", "O", "O", "O", "O", "O", "O", "O", "O", "O", "Ga", "Ga", "Ga", "Ga", "Ga", "Ga", "Ga", "Ga", "Ga", "Ga", "Ga", "Ga", "Ga", "La", "La", "La", "La", "La", "La", "La", "La", "La", "La", "La", "La", "La"], "cell": [[5.643, 0.0, 0.0], [0.0, 5.643, 0.0], [0.0, 0.0, 46.733731]], "positions": [[1.40661, 1.399511, 46.48413], [1.410542, 1.410984, 7.979311], [1.410242, 1.407168, 15.944539], [4.232042, 1.410516, 7.980355], [4.233333, 1.407727, 15.974029], [1.387805, 4.256066, 46.474717], [1.410958, 4.232484, 7.979311], [1.410364, 4.228863, 15.945243], [4.232458, 4.232016, 7.980355], [4.23357, 4.227925, 15.974521], [0.090133, 5.646149, 2.003379], [0.000791, 5.642948, 9.974791], [0.048916, 5.637378, 17.954001], [2.744496, 2.834597, 2.01074], [2.820709, 2.821448, 9.974791], [2.76891, 2.813673, 17.951182], [1.402553, 1.413547, 4.019472], [1.410542, 1.410984, 11.970272], [1.454045, 1.361313, 20.06467], [4.237834, 1.41249, 3.966025], [4.232042, 1.410516, 11.969228], [4.225117, 1.384973, 19.890119], [1.403924, 4.246832, 4.023634], [1.410958, 4.232484, 11.970272], [1.454241, 4.260805, 20.061689], [4.237069, 4.247916, 3.969014], [4.232458, 4.232016, 11.969228], [4.22614, 4.235994, 19.885473], [5.629287, 0.005149, 5.994797], [5.642209, 5.2e-05, 13.964708], [2.832058, 2.824938, 5.991049], [2.822291, 2.821552, 13.964708], [2.981279, 2.817611, 21.87781], [-0.040515, 0.026081, 0.094436], [0.0, 0.0, 7.979833], [0.004252, -0.003038, 15.952657], [2.8215, 2.8215, 7.979833], [2.81827, 2.818348, 15.955073], [0.00478, 0.007776, 4.040898], [0.0, 0.0, 11.96975], [-0.000873, -0.013686, 19.955108], [2.81429, 2.830071, 3.937197], [2.8215, 2.8215, 11.96975], [2.847122, 2.808021, 19.95933], [2.819605, 5.657821, 2.001537], [2.821659, 5.642783, 9.974791], [2.823401, 5.635429, 17.931895], [5.636298, 2.836988, 2.004161], [5.642841, 2.821283, 9.974791], [5.646314, 2.813788, 17.941664], [2.823036, 0.003625, 5.987469], [2.821341, 0.000217, 13.964708], [-0.003248, 2.82494, 5.987562], [0.000159, 2.821717, 13.964708], [0.020942, 2.801277, 22.020898], [1.529938, 1.302636, 23.687231], [1.272395, 1.555254, 31.181946], [1.273662, 1.552567, 38.814305], [4.214742, 1.350862, 24.069583], [4.093895, 1.266246, 31.775744], [4.095266, 1.264817, 39.404843], [4.276842, 1.441673, 0.036548], [1.513577, 4.291356, 23.689324], [1.549105, 4.376754, 31.181946], [1.548403, 4.372737, 38.811265], [4.220927, 4.247967, 24.07428], [4.370605, 4.087746, 31.775744], [4.369266, 4.086023, 39.404863], [4.221988, 4.28289, 0.021251], [0.369402, 0.062934, 25.782033], [0.419574, 0.077265, 33.385706], [0.409929, 0.071301, 40.998408], [2.437451, 2.858284, 25.780024], [2.401926, 2.898765, 33.385706], [2.415094, 2.900468, 41.012141], [1.254915, 1.578375, 27.949935], [1.272395, 1.555254, 35.589465], [1.223694, 1.590097, 43.179033], [4.079851, 1.250351, 27.389505], [4.093895, 1.266246, 34.995668], [4.055386, 1.220138, 42.656775], [1.587448, 4.408158, 27.949525], [1.549105, 4.376754, 35.589465], [1.593215, 4.419339, 43.186803], [4.416344, 4.048088, 27.369247], [4.370605, 4.087746, 34.995668], [4.415456, 4.044164, 42.667891], [5.422658, 5.626461, 21.883883], [5.227324, 5.559036, 29.574528], [5.223426, 5.565735, 37.199427], [5.334119, 5.621574, 44.789581], [3.239677, 2.746229, 29.577178], [3.241074, 2.744235, 37.199427], [3.150228, 2.758048, 44.818534], [0.043417, -0.037938, 23.869332], [0.0, 0.0, 31.478845], [-0.001757, -0.004376, 39.096366], [2.811835, 2.792109, 23.871311], [2.8215, 2.8215, 31.478845], [2.822883, 2.817494, 39.10195], [2.832807, 2.856303, 0.067398], [-0.011135, 0.011807, 27.671149], [0.0, 0.0, 35.292566], [0.021399, -0.020499, 42.887361], [2.838657, 2.832653, 27.670746], [2.8215, 2.8215, 35.292566], [2.795468, 2.807377, 42.922389], [2.815218, 5.549009, 25.771794], [2.85151, 5.492202, 33.385706], [2.852167, 5.475377, 41.007933], [5.628402, 2.709799, 25.706251], [5.61299, 2.670702, 33.385706], [5.613447, 2.65444, 41.008565], [2.857117, -0.022231, 22.178004], [2.789809, 0.16363, 29.574207], [2.79149, 0.150798, 37.199427], [2.824701, 0.096408, 44.82757], [0.033986, 2.981022, 29.554925], [0.03001, 2.972298, 37.199427], [-0.030138, 2.890605, 44.830725]]}}, "run_times": ["r²SCAN relaxation of a strained layer in the DFT code, 4 runs (20 atoms): 20 to 51 s each on 16 vCPUs (AMD EPYC, Intel Xeon).", "r²SCAN bands and permittivity of a strained layer in the DFT code, 2 runs (20 atoms): 50 to 69 s each on 16 vCPUs (AMD EPYC).", "r²SCAN, HSE06, dielectric-dependent hybrid and spin–orbit levels of a strained layer in the DFT code, 2 runs (20 atoms): 101 to 105 s each on 16 vCPUs (AMD EPYC).", "r²SCAN relaxation of the superlattice (120 atoms): 390 s on 16 vCPUs (Intel Xeon)."]}